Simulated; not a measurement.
{"formula": "NbS2Br2", "space_group": "P-1", "property": "lattice thermal conductivity", "of": {"temperature_K": 600}, "method": {"name": "the phonons' Boltzmann equation with three-phonon, four-phonon and isotope scattering, and wave-like tunnelling between branches, on forces from r²SCAN+rVV10", "program": "The DFT code, phono3py 4.13 and FourPhonon 1.3, with our own scripts for the force constants", "known_error": "In our test of r²SCAN+rVV10 near 300 K on 14 crystals of layers or chains, and none of molecules, it was typically a factor of 1.4 from the measured value, and mostly too high."}, "notes": ["The crystal is taken as perfectly ordered, and any mixing of its elements on one kind of site, as in a solid solution, would usually lower the conductivity, and greatly if their masses differ widely.", "The conductivity is a mean over directions, for the perfect lattice as it is at 0 K, whether or not that survives to this temperature.", "The force constants were fitted to the forces in 142 randomly displaced supercells, with Born charges found by perturbation theory with r²SCAN.", "Across weak bonds the value is the least sure: in three layered crystals, other random supercells moved it by 11 to 24%, and the ratio of the best direction to the worst by up to 37%.", "The strongest bonds set the cubic forces' share, which says little of a loosely held atom.", "The carriers' medians are weighted by the heat that each mode carries, and that of the free path needn't be the product of the other two. These medians follow whichever modes still carry the heat, so more scattering can raise them.", "The carriers' speed along a direction is only its part that way, and the figures that name no direction are of the mean.", "Branches are counted from the lowest at each wavevector.", "The phonons' mesh has 1,089 wavevectors, and a listed mode's share of the heat is that of all its equivalent wavevectors together. The modes nearest Γ also stand for the longer waves that the mesh misses, so their shares, and those of the lowest frequencies, depend on the mesh.", "Tunnelling between branches is in the conductivity, and is left out of the shares of the heat and of the medians.", "An element's sites are numbered in the order in which the structure lists them.", "Wavevectors q are in the reciprocal axes of the conventional cell.", "The remaining notes are on the crystal's structure and ground state.", "The gap in r²SCAN+rVV10 is typically 20 to 30% too narrow, by our tests."], "structure": {"cell": {"a": 6.562, "b": 6.569, "c": 7.264, "alpha": 89.91, "beta": 67.38, "gamma": 60.47}, "sites": [["Nb", "2i", 0.1269, 0.1244, 0.4991], ["S", "2i", 0.1466, 0.9406, 0.1879], ["S", "2i", 0.2009, 0.7604, 0.6344], ["Br", "2i", 0.2446, 0.4179, 0.2647], ["Br", "2i", 0.348, 0.1792, 0.7353]], "relaxed_in": "r²SCAN+rVV10", "starting_structure": "a calculated one from the Materials Project"}, "values": {"conductivity_W_per_m_K": 2.4, "conductivity_by_axis_W_per_m_K": {"a": 3.6, "b": 3.5, "c": 0.99}, "principal_conductivities_W_per_m_K": [0.51, 2.9, 3.8], "isotopically_pure_conductivity_W_per_m_K": 2.4, "conductivity_in_100_nm_grains_W_per_m_K": 1.9, "conductivity_by_axis_within_one_100_nm_grain_W_per_m_K": {"a": 2.8, "b": 2.8, "c": 0.75}, "frequency_below_which_heat_is_carried_in_100_nm_grains_cm-1": {"50%": 48, "90%": 104}, "percent_of_heat_by_the_lowest_three_branches_in_100_nm_grains": 78, "lattice_thermal_diffusivity_mm2_per_s": 1.5, "isochoric_heat_capacity_MJ_per_m3_K": 1.64, "heat_carriers": {"median_free_path_nm": 21, "median_speed_km_per_s": 2.4, "median_lifetime_ps": 7.6, "percent_of_heat_capacity_that_carries_half_the_heat": 1.6}, "heat_carriers_along_the_best_direction": {"median_speed_km_per_s": 2.2, "median_lifetime_ps": 7.1, "percent_of_heat_capacity_that_carries_half_the_heat": 1.2}, "heat_carriers_along_the_worst_direction": {"median_speed_km_per_s": 1.2, "median_lifetime_ps": 16, "percent_of_heat_capacity_that_carries_half_the_heat": 0.18}, "frequency_below_which_heat_is_carried_cm-1": {"50%": 43, "90%": 96}, "percent_of_heat_by_frequency_cm-1": {"0 to 20": 11, "20 to 40": 33, "40 to 60": 26, "60 to 80": 15, "80 to 100": 6, "100 to 120": 5, "over 120": 4}, "percent_of_heat_by_branch": {"1": 19, "2": 30, "3": 33, "4": 4, "5": 2, "6": 2, "7 to 30": 10}, "modes_that_carry_the_most_heat": [{"branch": 3, "at": "q = (1/11, 1/11, 0)", "equivalent_wavevectors": 2, "frequency_cm-1": 24, "speed_km_per_s": 4.5, "lifetime_ps": 41, "percent_of_heat": 2.1}, {"branch": 3, "at": "q = (1/11, 1/11, 1/9)", "equivalent_wavevectors": 2, "frequency_cm-1": 25, "speed_km_per_s": 4.3, "lifetime_ps": 36, "percent_of_heat": 1.6}, {"branch": 2, "at": "q = (0, 1/11, 0)", "equivalent_wavevectors": 2, "frequency_cm-1": 13, "speed_km_per_s": 2.7, "lifetime_ps": 61, "percent_of_heat": 1.1}, {"branch": 3, "at": "q = (1/11, 0, 1/9)", "equivalent_wavevectors": 2, "frequency_cm-1": 25, "speed_km_per_s": 4.6, "lifetime_ps": 19, "percent_of_heat": 1.1}, {"branch": 3, "at": "q = (1/11, 0, 0)", "equivalent_wavevectors": 2, "frequency_cm-1": 25, "speed_km_per_s": 4.6, "lifetime_ps": 20, "percent_of_heat": 1.1}, {"branch": 3, "at": "q = (0, 1/11, 0)", "equivalent_wavevectors": 2, "frequency_cm-1": 24, "speed_km_per_s": 4.6, "lifetime_ps": 19, "percent_of_heat": 1.0}, {"branch": 2, "at": "q = (1/11, 0, 1/9)", "equivalent_wavevectors": 2, "frequency_cm-1": 14, "speed_km_per_s": 2.6, "lifetime_ps": 54, "percent_of_heat": 1.0}, {"branch": 2, "at": "q = (0, 1/11, −1/9)", "equivalent_wavevectors": 2, "frequency_cm-1": 14, "speed_km_per_s": 2.7, "lifetime_ps": 56, "percent_of_heat": 1.0}], "heat_capacity_weighted_anharmonic_linewidth_percent_of_frequency": 3.2, "that_linewidth_without_four_phonon_scattering_percent": 1.7, "cubic_forces_at_classical_thermal_displacements_percent_of_harmonic": 21, "four_phonon_percent_of_heat_carrying_phonons_scattering": 9, "tunnelling_percent_of_conductivity": 6}, "ground_state": {"method": "r²SCAN+rVV10", "program": "dft", "energy_above_hull_meV_per_atom": 0, "magnetic_order": "none"}, "notes_on_the_results": {"notes": ["The direction of the lowest principal value lies 1° from the normal to a and b.", "The conductivity would be 10% higher without four-phonon scattering, and 3% lower in the relaxation-time approximation.", "Our own correction for the longest sound waves, which phono3py's mesh samples poorly, gives 8% of the conductivity.", "The grains' walls are taken to scatter every phonon. The conductivity in grains includes 0.14 W/(m K) of tunnelling, which was calculated again with the walls' scattering added to the modes' widths. The values by axis within one grain include tunnelling.", "Tunnelling isn't calculated again for the mean values without four-phonon scattering and with one isotope of each element, but is held at 0.14 W/(m K).", "By the fitted force constants, the lowest optical mode at Γ is 72 cm⁻¹, with 83% of its kinetic energy on Br (50% on Br1 and 32% on Br2) and 17% on S; and the lowest mode of the waves that double the cell, at q = (0, 0, 1/2), is 19 cm⁻¹, moving the atoms mostly along b, with 50% of its kinetic energy on Br (26% on Br1 and 23% on Br2), 30% on Nb and 20% on S (10% on S2). Under 40 cm⁻¹ the fit can be off by tens of cm⁻¹, and can hide a weak instability. A mode can be low because its atoms are heavy, so these shares needn't show which atom is held most loosely.", "A separate calculation of its harmonic spectrum, by frozen waves, found no imaginary mode at its own wavevectors."]}, "run_times": {"this_property": ["Drawing of randomly displaced supercells: 1 s on 4 vCPUs (AMD EPYC).", "r²SCAN+rVV10 single point, 146 runs: from 5 s (30 atoms, 9 k-points) to 16 s (50 atoms, 2×2×2 k-mesh) on 16 vCPUs (AMD EPYC), summing to 24 min.", "r²SCAN DFPT permittivity and Born charges with their ground state (10 atoms, 4×4×4 k-mesh, further k-points of its own for the field's response): 17 s on 16 vCPUs (AMD EPYC).", "phono3py and FourPhonon, phonon Boltzmann transport with three-phonon scattering and randomly sampled four-phonon processes, after a fit of force constants to given forces (10 atoms, 1,089 three-phonon q-points): 12 min on 16 vCPUs (Intel Xeon).", "Together these used 9.6 vCPU-hours."]}}